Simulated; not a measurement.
{"formula": "AgMnScCl6", "space_group": "P-31c", "property": "magnetocrystalline anisotropy and orbital moments", "method": {"name": "r²SCAN with spin–orbit coupling, in the projected form, by second variation", "program": "dft", "known_error": "On insulators with first-row d³ or high-spin d⁵ ions in our tests, it missed the measured anisotropy by up to 0.35 meV per magnetic atom. On eight of those in the DFT code, second variation missed by up to 0.13 meV, which was half of that crystal's measured value, and gave the wrong sign for one with a tiny anisotropy. r²SCAN has no unique form for spins that can tilt. On 60 random magnets with small cells, in the DFT code but with older PAW data and coarser k-meshes, the spin–orbit part in its multicollinear form, which we trust less, differed from the projected form's by a median of 21%, and had the other sign for 6. In the projected form, second variation came within 10% of self-consistent runs for 56 of the 58 of those that had both."}, "notes": ["These values belong to the calculated collinear order, which may well not be the real one, and another order would have others.", "The anisotropy is for 0 K, and includes the dipolar energy. We haven't tested the orbital moments against measurements.", "The remaining notes are on the crystal's structure and ground state.", "In our tests on five chlorides and bromides, the gap in r²SCAN with a U was up to 1.5 eV too narrow.", "r²SCAN+U can choose the wrong magnetic order, or give one to a crystal that really has none."], "caution": "Some of these results are doubtful; see the notes after them.", "structure": {"cell": {"a": 6.434, "c": 11.98}, "sites": [["Ag", "2b", 0, 0, 0], ["Mn", "2c", "1/3", "2/3", 0.25], ["Sc", "2d", "2/3", "1/3", 0.25], ["Cl", "12i", 0.0055, 0.3567, 0.6316]], "relaxed_in": "r²SCAN+U (U = 1.7 eV on Mn)", "starting_structure": "a calculated one from the Alexandria database"}, "values": {"anisotropy_constant_MJ_per_m3": -0.033, "anisotropy_energy_meV_per_magnetic_atom": -0.044, "easy_plane_at_right_angles_to": "c", "direction_is_clear_of_the_known_error": false, "orbital_moments_μB": {"spins along c": {"Mn": 0.005}, "spins along [1 −1 0]": {"Mn": 0.004}}}, "ground_state": {"method": "r²SCAN+U", "program": "dft", "energy_above_hull_meV_per_atom": 3, "magnetic_order": "antiferromagnetic"}, "notes_on_the_results": {"notes": ["In the calculated order, spins are parallel out to 6.43 Å, and opposed in all of the Mn–Mn pairs at 7.05 Å and in all at 9.54 Å. The real crystal's pattern can be another.", "Spin–orbit coupling is added to the collinear state by second variation. In r²SCAN the spin moments within atomic spheres are Mn ±4.45, Cl ±0.03 μB. This calculation leaves out the U, so its moments and gap differ from the ground state's. Without spin–orbit coupling, and on a rough k-mesh, the gap is about 2.8 eV.", "The spins come out lying in the plane at right angles to c. Along c they cost 0.044 meV per magnetic atom more, so K = −0.0326 MJ/m³. K is less than semilocal functionals usually miss by in an insulator, so which direction is easier isn't settled.", "In meV per magnetic atom, the energy along [1 −1 0] less that along c is made of −0.004 from spin–orbit coupling in second variation and −0.040 from the dipolar fields between the atoms (without a sample's shape). Half the change in each element's spin–orbit energy is Ag −0.004, Mn −0.003, Sc +0.000, Cl +0.004. That splits what two elements cause together equally between them, and would add up to the first part if second order were exact.", "Orbital moments are means over a site's atoms, projected on orthogonalised (Löwdin) atomic orbitals, in second variation, and positive where parallel to the atom's spin.", "The dipolar part is summed over the spin density of the run without spin–orbit coupling. It leaves out each atom's field on itself, taking an atom to be all the points that lie nearest to it. With touching spheres as the atoms, it would be −0.039 meV per magnetic atom, in place of −0.040.", "In its projected form, r²SCAN sees the spin density only along the direction that is being tested, so a tilt of the spins away from that direction has no exchange field.", "The finest k-mesh has 256 points, with a smearing of 0.05 eV. The directions are compared by their free energies at that smearing. The PAW data and the cutoff, of 528 eV, are the defaults of the DFT code."]}, "run_times": {"this_property": ["r²SCAN single point (18 atoms, 32 k-points, spin-polarised): 18 s on 4 vCPUs (Intel Xeon).", "NumPy and SciPy, dipolar sum over the spin density: 19 s on 4 vCPUs (Intel Xeon).", "r²SCAN single point with force-theorem magnetic anisotropy, continued from the converged state, 2 runs (18 atoms, 32 k-points, spin-polarised): 53 s and 2.3 min (256-point k-mesh for the non-self-consistent bands) on 4 vCPUs (Intel Xeon).", "Together these used 15 vCPU-minutes."]}}